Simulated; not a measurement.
{"formula": "Mg3Cu8Ga", "space_group": "R3m", "property": "orbital make-up of the electronic states", "method": {"name": "r²SCAN, with Löwdin's projections of the states", "program": "our DFT code", "known_error": "In our tests on 61 crystals, our DFT code and VASP agreed within 0.05 eV on a centre and 1 point on a share nine times in ten, but another choice of orbitals often changes a share by 10 to 60% of itself, and typically moves a centre by 0.1 eV, or by 0.3 for an early metal's d and 0.7 for a metal's p."}, "notes": ["Our DFT code projects the states on free atoms' orbitals, made orthogonal by Löwdin's method, and our own script averages over energy, so counts and shares are approximate.", "A shell's centre is the mean energy of the middle 80% of its filled states, over all its element's atoms, and its marks are the means around their 10% and 90% points. Its count includes its share of the bonds, so a formally empty shell has one too.", "Energies are from the Fermi level, and states are counted down to −12 eV, or −17 for Ga 4s and Ga 4p. A shell may have gaps between its marks, so its centre is a mean and needn't be a level. Weight in a distant band can pull a mark far out, and the centre too.", "Densities of states are of both spins, and are converged to about 5%, except beside narrow peaks and in dips. Those at the Fermi level are averaged over about 0.1 eV, so beside a steep edge they take in its tail."], "caution": "Some of these results are doubtful; see the notes after them.", "values": {"filled_shells": {"Cu 3d": {"electrons_per_atom": 9.8, "centre_eV": -3.15, "lower_mark_eV": -4.4, "upper_mark_eV": -2.0}, "Ga 4s": {"electrons_per_atom": 1.5, "centre_eV": -6.18, "lower_mark_eV": -9.0, "upper_mark_eV": -1.3}, "Ga 4p": {"electrons_per_atom": 3.0, "centre_eV": -3.33, "lower_mark_eV": -6.5, "upper_mark_eV": -0.3}}, "states_at_the_fermi_level_per_eV_per_atom": 0.42, "mean_states_per_eV_per_atom_in_ranges_from_the_fermi_level": {"−1.5 to 0 eV": 0.37, "−0.3 to 0 eV": 0.4, "0 to 0.3 eV": 0.39, "0 to 1.5 eV": 0.24}, "shares_at_the_fermi_level_percent": {"Cu 3d": 19, "Ga 4p": 19, "Ga 4s": 2, "the rest": 61}, "states_at_the_fermi_level_per_eV_per_atom_of_its_element": {"Cu 3d": 0.12, "Ga 4s": 0.077, "Ga 4p": 0.94}}, "structure": {"cell": {"a": 4.878, "c": 23.977}, "sites": [["Mg", "3a", 0, 0, 0], ["Mg", "3a", 0, 0, 0.1266], ["Mg", "3a", 0, 0, 0.5042], ["Cu", "3a", 0, 0, 0.3143], ["Cu", "3a", 0, 0, 0.8144], ["Cu", "9b", 0.1669, 0.8331, 0.3973], ["Cu", "9b", 0.1666, 0.8334, 0.898], ["Ga", "3a", 0, 0, 0.6275]], "relaxed_in": "r²SCAN", "starting_structure": "a calculated one from the Alexandria database"}, "ground_state": {"method": "r²SCAN", "program": "our DFT code", "energy_above_hull_meV_per_atom": 46, "magnetic_order": "none"}, "notes_on_the_results": {"notes": ["Within 1.5 eV of the Fermi level the density of states, per eV and atom and averaged over about 0.1 eV, is highest (0.51) at the lower end of that range. Within 1.5 eV of the Fermi level it is lowest (0.14) at +1.20 eV.", "The rest of the states lies in shells that aren't named, such as most elements' outer s, or in no orbital, as between the atoms. At the Fermi level it is so large that the named shells are a poor description. Most metals' empty p shells aren't projected on, so their neighbours' counts and shares take in part of that weight."]}, "run_times": {"this_property": ["Our DFT code, r²SCAN single point with density of states (12 atoms, 9×9×9 k-mesh, 16×16×16 k-mesh for the density of states): 79 s on 16 vCPUs (AMD EPYC)."]}}